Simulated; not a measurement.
{"formula": "GdIrH6", "space_group": "R-3m", "property": "band gap", "method": {"name": "HSE06, without phonons or spin–orbit coupling, but for the values that name the coupling", "program": "dft", "known_error": "In our tests on nine compounds of Pd, Pt or Ir without moments, none an oxide, fluoride or chloride, HSE06 missed the measured gap by 0.3 eV on average, either way."}, "notes": ["Whether the gap is direct is judged in the zone of the magnetic cell, which is twice as large as the crystal's primitive cell and folds its bands.", "That is with the moments along c, and is only an estimate, since a magnet's band edges may be other states in the two methods.", "The remaining notes are on the crystal's structure and ground state.", "r²SCAN can choose the wrong magnetic order, or give one to a crystal that really has none."], "caution": "The crystal's structure or ground state is in some doubt; see the notes after the results.", "structure": {"cell": {"a": 4.491, "c": 11.728}, "sites": [["Gd", "3a", 0, 0, 0], ["Ir", "3b", 0, 0, 0.5], ["H", "18h", 0.1574, 0.8426, 0.2448]], "relaxed_in": "r²SCAN", "starting_structure": "a guess, made by putting other elements into another crystal's structure, and relaxing or resizing it with learned potentials"}, "values": {"band_gap_eV": 2.98, "gap_type": "indirect, but nearly direct", "least_direct_gap_eV": 3.01, "band_gap_with_spin_orbit_eV": 2.64}, "ground_state": {"method": "r²SCAN", "program": "dft", "energy_above_hull_meV_per_atom": 40, "band_gap_eV": 2.16, "band_gap_with_spin_orbit_eV": 1.81, "magnetic_order": "antiferromagnetic"}, "notes_on_the_results": {"notes": ["The gap with spin–orbit coupling is HSE06's, less the 0.34 eV that the coupling takes from the gap in r²SCAN on this structure.", "The remaining notes are on the crystal's structure and ground state.", "The crystal lies 40 meV per atom above another structure of this formula, one from our own calculations in space group F-43m."]}, "run_times": {"this_property": ["HSE06 single point with band energies (16 atoms, 75 k-points, bands at 9 k-points, spin-polarised): 71 s on 16 vCPUs (Intel Xeon)."]}}